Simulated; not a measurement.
{"material": "amorphous SiO₂/largely crystalline HfO₂ with an oxide layer of 75% Eu and 25% U", "family": "dipole layers between amorphous silica and largely crystalline hafnia", "design": {"dopant": "Eu", "codopant": "U", "share": 25}, "added_cations_1e14_per_cm2": {"Eu": 5.44, "U": 1.81}, "method": "Learned potentials made this structure. NEP89 quenched the two films, and PET-MAD relaxed them, and then, with every mass set to 25 u, melted the middle of the stack at 5000 K, held it at 3200 K for 4.5 ps, cooled it to 1400 K in 9 ps and then to 100 K, and relaxed it. r²SCAN in VASP at 420 eV (PAW, Γ point, dipole correction) then relaxed it for up to 12 steps, towards 0.12 eV/Å. Atoms tagged 0 stayed where the potentials put them, and those tagged 2 moved as one body. A threshold shift is the vacuum step of a blank, which is the same stack with a layer of HfO₂, less this stack's. The learned potential is poor for open 4f shells, so it melted Y in place of Eu, and only the DFT relaxation tells the two apart. There Eu is trivalent, with its 4f electrons held in the core, so their levels are left out of the gap. Our DFT code has no PAW file of Eu, Gd or Yb with 4f in the core, so VASP calculated these cells. The undoped ones are our DFT code's.", "check_against_measurements": "This method missed its check: for six elements, differences between mean shifts were 0.32 V off, where 0.25 was allowed and predicting no change gives 0.44. That supports a large change's direction, and not its size. The other quantities are unchecked. No measured shift was compared for Eu. No measured shift was compared for U.", "limits": "There is no silicon channel, gate metal or fixed charge, and the layer was put at the interface by hand. The potentials have no explicit long-range electrostatics. PET-MAD's energies favour large dipoles more than r²SCAN's do, so it probably exaggerates differences between layers. The slab's free faces can set its gap. The melt's height is fixed by an assumed volume for each oxide, which the added thickness mostly repeats.", "note": "This is one small glass. Its step scatters from glass to glass by 0.6 to 1.2 V, depending on the layer, so only the mean of many is a prediction. A state's shares are of its weight inside VASP's PAW spheres, and another division would give other shares.", "zero_of_the_shifts": "The blank only adds HfO₂ to HfO₂, which should shift nothing, yet its vacuum step lies 0.26 ± 0.05 V from that of the stack with no layer, for an unknown cause. So the zero of these shifts is unsure by about that much, and those from the blank were mostly more negative than the measured ones.", "threshold_shift_of_all_cells_V": {"mean": -0.337, "standard_error": 0.071, "cells": 123, "mean_from_the_stack_with_no_layer": -0.099}, "r2SCAN": {"vacuum_step_hafnia_less_silica_eV": -1.754, "slab_gap_eV": 1.594, "highest_filled_state_shares": {"O": 0.92, "Si": 0.0, "Hf": 0.07, "Eu": 0.01, "U": 0.0}, "lowest_empty_state_shares": {"O": 0.02, "Si": 0.0, "Hf": 0.0, "Eu": 0.0, "U": 0.97}, "threshold_shift_V": 0.664, "largest_force_left_eV_per_angstrom": 0.086, "dopants": {"Eu": {"effective_coordination_number": 5.07, "oxygen_bond_angstrom": 2.307, "share_of_its_oxygens_on_Si": 0.48, "share_of_its_oxygens_on_Hf": 0.38}, "U": {"effective_coordination_number": 4.74, "oxygen_bond_angstrom": 2.031, "share_of_its_oxygens_on_Si": 0.1, "share_of_its_oxygens_on_Hf": 0.5}}, "Si_O_Si_bridges": 41, "oxygens_on_one_Si": 14, "O_O_bonds": 0}, "structure_from_the_learned_potentials": {"cell_angstrom": [10.5, 10.5, 30.0], "elements": "O O O Si O O Si Si O O O O O O Si O O Si Si O O O Si O O Si Si Si Si O O O Si Si O O O O O O O O O Si O Si O O O O O O Si Si Si O Si O Si O Si O O Si O Si Si O O O O O O O Hf Hf O O O Hf O O O Hf O Hf Hf O O O O Hf O Hf O O Hf O Hf O Hf O O Hf O Hf O O O O O O Hf O O O O Hf Hf Hf O O O O O Hf O Hf O O O Hf Hf Hf O O Hf O Hf O O O O O Eu Eu O O Eu U Eu O O O O O O O Eu O O O Eu O U O O", "tags": "01010100010011000111100111110000001010000111001100110011100000001111001121211112211112222111111121111222212212222111221122211112121121122122112111111111111111111111111", "positions_angstrom": [[1.491, 1.993, 9.013], [2.036, 4.456, 10.162], [9.067, 2.102, 5.508], [4.499, 9.007, 12.083], [9.126, 8.83, 7.665], [1.687, 6.859, 16.449], [10.117, 4.784, 8.389], [3.852, 3.66, 6.676], [1.049, 8.034, 7.732], [2.49, 7.167, 10.022], [8.272, 7.332, 5.665], [5.706, 0.946, 8.234], [7.419, 1.997, 10.131], [0.272, 10.136, 9.204], [5.2, 6.271, 7.291], [8.322, 10.027, 5.47], [3.523, 3.583, 8.237], [0.662, 0.972, 10.007], [2.443, 5.824, 10.958], [7.578, 7.82, 16.695], [8.207, 0.463, 12.293], [2.605, 4.09, 5.764], [10.39, 8.672, 8.668], [1.702, 0.521, 11.17], [9.021, 6.659, 11.987], [7.698, 3.701, 13.728], [8.45, 1.81, 11.422], [8.856, 6.665, 13.669], [1.323, 4.971, 6.139], [8.034, 4.657, 5.861], [4.728, 7.453, 6.285], [4.507, 6.543, 8.738], [7.152, 0.854, 8.986], [3.943, 8.838, 6.581], [1.03, 6.245, 11.772], [4.949, 4.838, 6.587], [9.972, 5.06, 9.974], [9.481, 3.463, 7.685], [6.614, 1.457, 5.789], [8.233, 0.871, 7.767], [0.058, 4.29, 5.399], [7.297, 9.94, 9.736], [2.91, 1.784, 13.22], [3.82, 7.838, 9.387], [1.112, 4.947, 7.767], [1.286, 8.006, 6.119], [9.924, 1.725, 10.678], [3.488, 2.442, 10.757], [4.82, 10.1, 6.154], [6.773, 6.34, 7.552], [8.187, 8.121, 13.747], [10.043, 7.754, 9.973], [9.26, 3.594, 6.068], [5.319, 1.043, 6.644], [2.629, 3.111, 9.494], [3.838, 3.549, 15.394], [3.072, 1.159, 11.731], [9.29, 6.03, 7.75], [9.034, 8.709, 6.041], [0.013, 8.662, 5.391], [8.076, 6.075, 6.668], [2.578, 8.879, 5.731], [1.52, 6.485, 5.642], [8.101, 0.973, 6.144], [5.929, 8.934, 12.815], [2.798, 7.188, 17.599], [10.16, 6.396, 10.884], [0.288, 0.097, 16.467], [3.565, 8.89, 8.16], [4.25, 2.17, 6.248], [4.246, 0.092, 11.744], [8.435, 3.141, 12.353], [6.821, 5.559, 23.902], [2.264, 3.764, 20.477], [4.109, 5.796, 24.002], [4.563, 9.517, 20.268], [10.149, 6.767, 14.658], [8.115, 2.463, 18.55], [8.023, 7.648, 19.596], [4.225, 1.893, 24.042], [8.133, 0.444, 24.044], [3.252, 8.306, 12.785], [7.406, 4.35, 20.788], [6.506, 7.172, 18.272], [0.377, 4.325, 16.83], [6.89, 7.486, 23.216], [1.326, 3.752, 22.433], [5.187, 7.509, 24.435], [10.406, 3.676, 24.021], [7.865, 0.453, 16.663], [2.638, 8.69, 18.331], [1.024, 4.287, 18.889], [2.716, 5.87, 18.564], [6.93, 0.666, 18.38], [8.267, 1.566, 21.684], [9.914, 3.815, 19.974], [9.483, 9.266, 23.837], [2.559, 6.676, 21.175], [4.0, 5.805, 20.233], [5.579, 9.543, 18.285], [9.589, 1.765, 20.062], [7.949, 8.244, 24.609], [8.236, 6.369, 22.071], [9.099, 5.296, 23.596], [5.616, 2.142, 22.609], [1.247, 10.37, 18.314], [2.639, 2.302, 22.96], [4.819, 5.583, 22.187], [0.496, 10.487, 20.402], [2.254, 5.208, 23.439], [2.903, 0.185, 24.201], [8.408, 9.2, 22.127], [6.311, 4.064, 22.454], [5.312, 10.178, 15.445], [3.265, 9.72, 21.859], [4.928, 3.763, 20.352], [10.182, 6.956, 24.082], [4.098, 9.123, 23.671], [4.128, 9.53, 16.746], [3.756, 2.464, 19.288], [4.556, 3.843, 24.516], [5.417, 0.204, 24.162], [7.944, 3.483, 23.5], [10.4, 8.811, 18.349], [10.38, 7.389, 20.99], [9.094, 5.804, 20.279], [3.675, 5.491, 11.883], [9.31, 1.988, 23.379], [5.509, 2.234, 18.299], [0.131, 0.538, 23.989], [0.753, 9.804, 13.785], [6.66, 3.947, 18.976], [6.753, 0.303, 22.536], [9.509, 8.935, 20.221], [8.51, 0.11, 19.449], [2.802, 7.536, 23.897], [1.612, 0.406, 22.468], [2.775, 0.588, 16.904], [1.218, 7.013, 22.69], [5.723, 8.957, 22.268], [0.298, 2.024, 21.868], [10.435, 5.2, 22.021], [0.76, 8.982, 22.805], [7.926, 5.485, 18.383], [7.692, 9.018, 11.586], [9.483, 2.07, 16.515], [5.984, 0.351, 20.518], [5.417, 5.449, 18.488], [7.238, 9.489, 15.094], [2.15, 4.16, 15.905], [9.807, 7.04, 17.031], [4.317, 7.439, 16.982], [3.225, 0.573, 19.576], [0.988, 2.317, 15.228], [4.756, 8.4, 10.56], [0.448, 1.864, 18.504], [2.226, 5.159, 14.212], [2.657, 3.32, 17.877], [1.781, 7.454, 14.07], [8.316, 2.936, 15.011], [0.038, 6.008, 18.812], [2.673, 9.087, 15.337], [4.099, 3.793, 13.118], [8.043, 5.313, 13.952], [1.733, 0.416, 14.945], [5.039, 7.541, 19.921], [6.112, 3.595, 13.49]]}, "structure_after_r2SCAN": {"cell_angstrom": [10.5, 10.5, 30.0], "elements": "O O O Si O O Si Si O O O O O O Si O O Si Si O O O Si O O Si Si Si Si O O O Si Si O O O O O O O O O Si O Si O O O O O O Si Si Si O Si O Si O Si O O Si O Si Si O O O O O O O Hf Hf O O O Hf O O O Hf O Hf Hf O O O O Hf O Hf O O Hf O Hf O Hf O O Hf O Hf O O O O O O Hf O O O O Hf Hf Hf O O O O O Hf O Hf O O O Hf Hf Hf O O Hf O Hf O O O O O Eu Eu O O Eu U Eu O O O O O O O Eu O O O Eu O U O O", "tags": "01010100010011000111100111110000001010000111001100110011100000001111001121211112211112222111111121111222212212222111221122211112121121122122112111111111111111111111111", "positions_angstrom": [[1.491, 1.993, 9.013], [2.041, 4.478, 10.166], [9.067, 2.102, 5.508], [4.476, 9.043, 12.052], [9.126, 8.83, 7.665], [1.633, 6.761, 16.282], [10.117, 4.784, 8.389], [3.852, 3.66, 6.676], [1.049, 8.034, 7.732], [2.467, 7.196, 9.992], [8.272, 7.332, 5.665], [5.706, 0.946, 8.234], [7.409, 1.994, 10.121], [0.241, 10.143, 9.187], [5.2, 6.271, 7.291], [8.322, 10.027, 5.47], [3.523, 3.583, 8.237], [0.645, 0.966, 9.987], [2.422, 5.866, 10.938], [7.266, 7.914, 16.611], [8.159, 0.464, 12.287], [2.605, 4.09, 5.764], [10.39, 8.672, 8.668], [1.697, 0.458, 11.11], [8.982, 6.656, 11.97], [7.571, 3.717, 13.615], [8.431, 1.806, 11.409], [8.722, 6.641, 13.636], [1.323, 4.971, 6.139], [8.034, 4.657, 5.861], [4.728, 7.453, 6.285], [4.507, 6.543, 8.738], [7.152, 0.854, 8.986], [3.943, 8.838, 6.581], [0.999, 6.277, 11.736], [4.949, 4.838, 6.587], [9.954, 5.052, 9.975], [9.481, 3.463, 7.685], [6.614, 1.457, 5.789], [8.233, 0.871, 7.767], [0.058, 4.29, 5.399], [7.285, 9.926, 9.694], [2.803, 1.655, 13.21], [3.82, 7.841, 9.379], [1.112, 4.947, 7.767], [1.286, 8.006, 6.119], [9.919, 1.707, 10.696], [3.422, 2.455, 10.79], [4.82, 10.1, 6.154], [6.773, 6.34, 7.552], [8.12, 8.116, 13.752], [10.008, 7.761, 9.973], [9.26, 3.594, 6.068], [5.319, 1.043, 6.644], [2.614, 3.124, 9.486], [3.644, 3.603, 15.361], [3.038, 1.11, 11.698], [9.29, 6.03, 7.75], [9.034, 8.709, 6.041], [0.013, 8.662, 5.391], [8.076, 6.075, 6.668], [2.578, 8.879, 5.731], [1.52, 6.485, 5.642], [8.101, 0.973, 6.144], [5.894, 8.977, 12.812], [2.622, 7.213, 17.503], [10.12, 6.396, 10.867], [0.109, 0.155, 16.377], [3.565, 8.89, 8.16], [4.25, 2.17, 6.248], [4.271, 0.12, 11.648], [8.392, 3.169, 12.292], [6.578, 5.659, 23.797], [2.04, 3.838, 20.385], [3.866, 5.896, 23.897], [4.345, 9.618, 20.209], [9.994, 6.652, 14.642], [7.869, 2.541, 18.526], [7.811, 7.71, 19.464], [3.983, 1.993, 23.937], [7.89, 0.544, 23.939], [3.2, 8.409, 12.755], [7.165, 4.467, 20.691], [6.237, 7.247, 18.181], [0.151, 4.346, 16.792], [6.648, 7.586, 23.111], [1.084, 3.852, 22.328], [4.944, 7.609, 24.33], [10.164, 3.776, 23.916], [7.587, 0.558, 16.615], [2.37, 8.727, 18.169], [0.775, 4.348, 18.821], [2.496, 5.929, 18.499], [6.692, 0.779, 18.329], [8.028, 1.662, 21.592], [9.674, 3.882, 19.888], [9.24, 9.366, 23.732], [2.318, 6.767, 21.086], [3.768, 5.902, 20.161], [5.33, 9.673, 18.239], [9.352, 1.837, 19.993], [7.707, 8.344, 24.504], [7.993, 6.469, 21.966], [8.856, 5.396, 23.491], [5.373, 2.242, 22.504], [1.024, 10.422, 18.261], [2.397, 2.402, 22.855], [4.576, 5.683, 22.082], [0.255, 10.55, 20.322], [2.012, 5.308, 23.334], [2.661, 0.285, 24.096], [8.165, 9.3, 22.022], [6.068, 4.164, 22.349], [5.012, 10.234, 15.316], [3.029, 9.831, 21.765], [4.698, 3.844, 20.278], [9.939, 7.056, 23.977], [3.856, 9.223, 23.566], [3.946, 9.583, 16.698], [3.519, 2.549, 19.222], [4.313, 3.943, 24.411], [5.174, 0.304, 24.057], [7.701, 3.583, 23.395], [10.157, 8.906, 18.268], [10.124, 7.476, 20.904], [8.862, 5.88, 20.206], [3.645, 5.599, 11.892], [9.068, 2.088, 23.274], [5.263, 2.335, 18.238], [-0.112, 0.638, 23.884], [0.613, 9.821, 13.728], [6.414, 4.038, 18.898], [6.51, 0.403, 22.431], [9.257, 9.01, 20.124], [8.272, 0.194, 19.372], [2.559, 7.636, 23.792], [1.37, 0.506, 22.363], [2.586, 0.634, 16.832], [0.976, 7.113, 22.585], [5.481, 9.057, 22.164], [0.06, 2.123, 21.768], [10.185, 5.284, 21.913], [0.518, 9.082, 22.7], [7.678, 5.559, 18.249], [7.697, 8.946, 11.518], [9.286, 2.129, 16.483], [5.741, 0.471, 20.44], [5.17, 5.534, 18.445], [7.02, 9.634, 14.913], [1.941, 4.244, 15.849], [9.456, 7.069, 16.979], [4.171, 7.508, 16.968], [2.988, 0.649, 19.485], [0.879, 2.386, 15.163], [4.764, 8.376, 10.563], [0.238, 1.909, 18.464], [2.029, 5.088, 14.092], [2.43, 3.397, 17.789], [1.627, 7.496, 13.965], [8.162, 3.004, 14.923], [-0.184, 6.072, 18.761], [2.457, 9.121, 15.314], [3.954, 3.764, 13.053], [7.802, 5.344, 13.822], [1.594, 0.456, 14.899], [4.786, 7.647, 19.836], [6.003, 3.509, 13.358]]}, "run_times": ["melt and quench of 2 cells with the learned potential PET-MAD, 64 runs (167 atoms): 3,577 to 6,317 s each on 4 vCPUs (AMD EPYC, Intel Xeon).", "r²SCAN relaxation in VASP, 128 runs (167 atoms): 1,064 to 16,756 s each on 16 vCPUs (AMD EPYC, Intel Xeon).", "HSE06 single point in VASP, 4 runs (167 atoms): 1,799 to 2,546 s each on 16 vCPUs (AMD EPYC)."]}